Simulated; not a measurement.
{"formula": "C5H4MgN2O5", "space_group": "P2_1", "property": "Raman spectrum", "method": {"name": "harmonic modes at Γ, from force constants by displacements in r²SCAN+rVV10, and Born charges and Raman tensors by perturbation theory in r²SCAN, with Placzek's formula for a powder's areas at 532 nm and 300 K, off resonance", "program": "The DFT code, with our own scripts for the modes, their symmetries and their areas", "known_error": "In our tests on 40 insulators, half of 110 measured Raman lines were met within 1.4%, and nine in ten within 7%; the line of largest area was the one that is measured strongest in 8 of 10 crystals (whose spectra we took from memory), and no efficiency was set against a measured one."}, "notes": ["Strongest means of largest area. Widths aren't calculated, and a narrow line may stand taller.", "Only a few kinds of bond are examined in naming a mode's motion, so it may also stretch others.", "Stability away from Γ wasn't calculated.", "The remaining notes are on the crystal's structure and ground state.", "The gap in r²SCAN+rVV10 is typically 20 to 30% too narrow, by our tests."], "caution": "Some of these results are doubtful; see the notes after them.", "structure": {"cell": {"a": 7.001, "b": 7.41, "c": 7.285, "beta": 118.68}, "sites": [["Mg", "2a", 0.21, 0.0005, 0.3425], ["C", "2a", 0.0596, 0.6748, 0.058], ["C", "2a", 0.1274, 0.2858, 0.6001], ["C", "2a", 0.1581, 0.1817, 0.9588], ["C", "2a", 0.2343, 0.2272, 0.8213], ["C", "2a", 0.5046, 0.1403, 0.1237], ["O", "2a", 0.0423, 0.8784, 0.4714], ["O", "2a", 0.0755, 0.5901, 0.9172], ["O", "2a", 0.2218, 0.2389, 0.4959], ["O", "2a", 0.2211, 0.7524, 0.2102], ["O", "2a", 0.4805, 0.4618, 0.4262], ["N", "2a", 0.3282, 0.1251, 0.1444], ["N", "2a", 0.454, 0.1976, 0.9305], ["H", "2a", 0.3299, 0.6165, 0.7572], ["H", "2a", 0.3782, 0.3796, 0.4396], ["H", "2a", 0.3976, 0.5701, 0.3582], ["H", "2a", 0.4363, 0.7191, 0.1228]], "relaxed_in": "r²SCAN+rVV10", "starting_structure": "a measured one from the Crystallography Open Database"}, "values": {"lines_allowed_by_symmetry": 99, "strongest_line_cm-1": 3284, "strongest_line_percent_of_area": 8, "strongest_line_efficiency_1e-9_per_cm_per_sr": 66, "total_efficiency_1e-9_per_cm_per_sr": 850, "lines": [{"frequency_cm-1": 76, "symmetry": "A", "area_percent_of_strongest": 33, "kinetic_energy_and_motion": "O 53%, C 29%; shifts C₅H₂O₄N₂ groups"}, {"frequency_cm-1": 79, "symmetry": "A", "area_percent_of_strongest": 6, "kinetic_energy_and_motion": "O 51%, C 30%; shifts C₅H₂O₄N₂ groups"}, {"frequency_cm-1": 114, "symmetry": "B", "area_percent_of_strongest": 61, "kinetic_energy_and_motion": "O 35%, N 30%, C 28%; turns C₅H₂O₄N₂ groups"}, {"frequency_cm-1": 117, "symmetry": "A", "area_percent_of_strongest": 24, "kinetic_energy_and_motion": "C 31%, N 31%, O 30%; turns C₅H₂O₄N₂ groups"}, {"frequency_cm-1": 130, "symmetry": "B", "area_percent_of_strongest": 5, "kinetic_energy_and_motion": "O 78%"}, {"frequency_cm-1": 132, "symmetry": "A", "area_percent_of_strongest": 7, "kinetic_energy_and_motion": "O 39%, C 28%, N 21%"}, {"frequency_cm-1": 142, "symmetry": "B", "area_percent_of_strongest": 1, "kinetic_energy_and_motion": "O 82%"}, {"frequency_cm-1": 153, "symmetry": "B", "area_percent_of_strongest": 4, "kinetic_energy_and_motion": "O 63%, C 17%, N 15%"}, {"frequency_cm-1": 156, "symmetry": "A", "area_percent_of_strongest": 11, "kinetic_energy_and_motion": "O 81%; shifts H₂O groups"}, {"frequency_cm-1": 169, "symmetry": "B", "area_percent_of_strongest": 1, "kinetic_energy_and_motion": "O 55%, C 24%, N 16%"}, {"frequency_cm-1": 194, "symmetry": "A", "area_percent_of_strongest": 3, "kinetic_energy_and_motion": "O 72%; bends C₅H₂O₄N₂ groups"}, {"frequency_cm-1": 195, "symmetry": "B", "area_percent_of_strongest": 11, "kinetic_energy_and_motion": "O 54%, C 21%"}, {"frequency_cm-1": 198, "symmetry": "A", "area_percent_of_strongest": 14, "kinetic_energy_and_motion": "O 59%, C 17%"}, {"frequency_cm-1": 207, "symmetry": "B", "area_percent_of_strongest": 2, "kinetic_energy_and_motion": "O 51%, C 22%, Mg 18%"}, {"frequency_cm-1": 213, "symmetry": "A", "area_percent_of_strongest": 6, "kinetic_energy_and_motion": "O 53%, N 25%, C 16%; bends C₅H₂O₄N₂ groups"}, {"frequency_cm-1": 221, "symmetry": "B", "area_percent_of_strongest": 43, "kinetic_energy_and_motion": "N 39%, O 28%, C 24%"}, {"frequency_cm-1": 224, "symmetry": "B", "area_percent_of_strongest": 32, "kinetic_energy_and_motion": "C 40%, O 38%; bends C₅H₂O₄N₂ groups"}, {"frequency_cm-1": 233, "symmetry": "A", "area_percent_of_strongest": 5, "kinetic_energy_and_motion": "O 69%; bends C₅H₂O₄N₂ groups"}, {"frequency_cm-1": 240, "symmetry": "A", "area_percent_of_strongest": 21, "kinetic_energy_and_motion": "C 51%, O 37%; bends C₅H₂O₄N₂ groups"}, {"frequency_cm-1": 241, "symmetry": "A", "area_percent_of_strongest": 8, "kinetic_energy_and_motion": "O 67%, Mg 17%"}, {"frequency_cm-1": 250, "symmetry": "B", "area_percent_of_strongest": 3, "kinetic_energy_and_motion": "O 69%"}, {"frequency_cm-1": 268, "symmetry": "A", "area_percent_of_strongest": 14, "kinetic_energy_and_motion": "O 65%, N 19%; bends C₅H₂O₄N₂ groups"}, {"frequency_cm-1": 278, "symmetry": "B", "area_percent_of_strongest": 1, "kinetic_energy_and_motion": "O 66%, C 18%; bends C₅H₂O₄N₂ groups"}, {"frequency_cm-1": 290, "symmetry": "A", "area_percent_of_strongest": 9, "kinetic_energy_and_motion": "O 40%, C 25%, Mg 22%; bends C₅H₂O₄N₂ groups"}, {"frequency_cm-1": 292, "symmetry": "B", "area_percent_of_strongest": 2, "kinetic_energy_and_motion": "O 57%, Mg 20%"}, {"frequency_cm-1": 300, "symmetry": "A", "area_percent_of_strongest": 1, "kinetic_energy_and_motion": "O 48%, Mg 31%"}, {"frequency_cm-1": 335, "symmetry": "B", "area_percent_of_strongest": 1, "kinetic_energy_and_motion": "O 64%, Mg 17%; bends C₅H₂O₄N₂ groups"}, {"frequency_cm-1": 342, "symmetry": "A", "area_percent_of_strongest": 7, "kinetic_energy_and_motion": "Mg 66%, O 27%"}, {"frequency_cm-1": 359, "symmetry": "B", "area_percent_of_strongest": "<1", "kinetic_energy_and_motion": "Mg 63%, O 33%; stretches Mg–O"}, {"frequency_cm-1": 362, "symmetry": "A", "area_percent_of_strongest": "<1", "kinetic_energy_and_motion": "O 60%, Mg 33%; stretches Mg–O"}, {"frequency_cm-1": 373, "symmetry": "B", "area_percent_of_strongest": "<1", "kinetic_energy_and_motion": "Mg 59%, O 30%"}, {"frequency_cm-1": 418, "symmetry": "B", "area_percent_of_strongest": 1, "kinetic_energy_and_motion": "O 60%, C 22%; bends C₅H₂O₄N₂ groups"}, {"frequency_cm-1": 425, "symmetry": "A", "area_percent_of_strongest": 3, "kinetic_energy_and_motion": "O 50%, C 20%; bends C₅H₂O₄N₂ groups"}, {"frequency_cm-1": 447, "symmetry": "B", "area_percent_of_strongest": "<1", "kinetic_energy_and_motion": "O 52%, Mg 32%; stretches Mg–O"}, {"frequency_cm-1": 461, "symmetry": "A", "area_percent_of_strongest": 2, "kinetic_energy_and_motion": "O 51%, Mg 42%; stretches Mg–O"}, {"frequency_cm-1": 466, "symmetry": "B", "area_percent_of_strongest": 3, "kinetic_energy_and_motion": "O 60%, Mg 18%, C 16%; bends C₅H₂O₄N₂ groups"}, {"frequency_cm-1": 466, "symmetry": "A", "area_percent_of_strongest": 17, "kinetic_energy_and_motion": "O 64%, C 25%; bends C₅H₂O₄N₂ groups"}, {"frequency_cm-1": 537, "symmetry": "B", "area_percent_of_strongest": "<1", "kinetic_energy_and_motion": "O 51%, C 25%, N 20%; bends C₅H₂O₄N₂ groups"}, {"frequency_cm-1": 542, "symmetry": "A", "area_percent_of_strongest": 16, "kinetic_energy_and_motion": "O 52%, C 24%, N 20%; bends C₅H₂O₄N₂ groups"}, {"frequency_cm-1": 563, "symmetry": "B", "area_percent_of_strongest": "<1", "kinetic_energy_and_motion": "H 94%; turns H₂O groups"}, {"frequency_cm-1": 592, "symmetry": "B", "area_percent_of_strongest": 2, "kinetic_energy_and_motion": "C 40%, O 29%, N 27%; bends C₅H₂O₄N₂ groups"}, {"frequency_cm-1": 594, "symmetry": "A", "area_percent_of_strongest": 1, "kinetic_energy_and_motion": "C 40%, O 29%, N 27%; bends C₅H₂O₄N₂ groups"}, {"frequency_cm-1": 598, "symmetry": "A", "area_percent_of_strongest": "<1", "kinetic_energy_and_motion": "H 93%; turns H₂O groups"}, {"frequency_cm-1": 661, "symmetry": "A", "area_percent_of_strongest": 2, "kinetic_energy_and_motion": "N 39%, C 31%, H 26%; bends C₅H₂O₄N₂ groups"}, {"frequency_cm-1": 668, "symmetry": "B", "area_percent_of_strongest": 2, "kinetic_energy_and_motion": "N 42%, C 34%, H 21%; bends C₅H₂O₄N₂ groups"}, {"frequency_cm-1": 677, "symmetry": "A", "area_percent_of_strongest": 1, "kinetic_energy_and_motion": "H 72%; turns H₂O groups"}, {"frequency_cm-1": 685, "symmetry": "B", "area_percent_of_strongest": "<1", "kinetic_energy_and_motion": "C 41%, H 27%, N 18%; bends C₅H₂O₄N₂ groups"}, {"frequency_cm-1": 696, "symmetry": "A", "area_percent_of_strongest": 3, "kinetic_energy_and_motion": "C 48%, N 22%, H 18%; bends C₅H₂O₄N₂ groups"}, {"frequency_cm-1": 723, "symmetry": "B", "area_percent_of_strongest": 3, "kinetic_energy_and_motion": "H 65%, C 19%; turns H₂O groups"}, {"frequency_cm-1": 731, "symmetry": "A", "area_percent_of_strongest": 3, "kinetic_energy_and_motion": "H 83%; turns H₂O groups"}, {"frequency_cm-1": 753, "symmetry": "B", "area_percent_of_strongest": 2, "kinetic_energy_and_motion": "H 81%; turns H₂O groups"}, {"frequency_cm-1": 798, "symmetry": "A", "area_percent_of_strongest": "<1", "kinetic_energy_and_motion": "C 78%, O 16%; bends C₅H₂O₄N₂ groups"}, {"frequency_cm-1": 799, "symmetry": "B", "area_percent_of_strongest": 1, "kinetic_energy_and_motion": "C 76%, O 16%; bends C₅H₂O₄N₂ groups"}, {"frequency_cm-1": 819, "symmetry": "B", "area_percent_of_strongest": "<1", "kinetic_energy_and_motion": "O 45%, C 36%; bends C₅H₂O₄N₂ groups"}, {"frequency_cm-1": 822, "symmetry": "A", "area_percent_of_strongest": 1, "kinetic_energy_and_motion": "O 48%, C 34%; bends C₅H₂O₄N₂ groups"}, {"frequency_cm-1": 831, "symmetry": "A", "area_percent_of_strongest": 2, "kinetic_energy_and_motion": "C 84%; bends C₅H₂O₄N₂ groups"}, {"frequency_cm-1": 836, "symmetry": "B", "area_percent_of_strongest": 2, "kinetic_energy_and_motion": "C 80%; bends C₅H₂O₄N₂ groups"}, {"frequency_cm-1": 858, "symmetry": "A", "area_percent_of_strongest": 17, "kinetic_energy_and_motion": "O 45%, C 28%, H 24%; bends C₅H₂O₄N₂ groups"}, {"frequency_cm-1": 862, "symmetry": "B", "area_percent_of_strongest": 2, "kinetic_energy_and_motion": "O 46%, C 28%, H 24%; bends C₅H₂O₄N₂ groups"}, {"frequency_cm-1": 870, "symmetry": "A", "area_percent_of_strongest": "<1", "kinetic_energy_and_motion": "H 50%, C 29%, O 16%; bends C₅H₂O₄N₂ groups"}, {"frequency_cm-1": 875, "symmetry": "B", "area_percent_of_strongest": "<1", "kinetic_energy_and_motion": "H 52%, C 30%; bends C₅H₂O₄N₂ groups"}, {"frequency_cm-1": 915, "symmetry": "B", "area_percent_of_strongest": "<1", "kinetic_energy_and_motion": "H 81%; bends C₅H₂O₄N₂ groups"}, {"frequency_cm-1": 916, "symmetry": "A", "area_percent_of_strongest": 4, "kinetic_energy_and_motion": "H 82%; bends C₅H₂O₄N₂ groups"}, {"frequency_cm-1": 985, "symmetry": "B", "area_percent_of_strongest": 3, "kinetic_energy_and_motion": "N 56%, C 33%; bends C₅H₂O₄N₂ groups"}, {"frequency_cm-1": 985, "symmetry": "A", "area_percent_of_strongest": 36, "kinetic_energy_and_motion": "N 57%, C 33%; bends C₅H₂O₄N₂ groups"}, {"frequency_cm-1": 1101, "symmetry": "B", "area_percent_of_strongest": "<1", "kinetic_energy_and_motion": "C 34%, H 32%, N 19%"}, {"frequency_cm-1": 1102, "symmetry": "A", "area_percent_of_strongest": 2, "kinetic_energy_and_motion": "C 34%, H 32%, N 19%"}, {"frequency_cm-1": 1177, "symmetry": "B", "area_percent_of_strongest": "<1", "kinetic_energy_and_motion": "H 43%, C 28%, N 21%"}, {"frequency_cm-1": 1181, "symmetry": "A", "area_percent_of_strongest": 8, "kinetic_energy_and_motion": "H 44%, C 28%, N 20%"}, {"frequency_cm-1": 1236, "symmetry": "A", "area_percent_of_strongest": 10, "kinetic_energy_and_motion": "H 44%, C 33%"}, {"frequency_cm-1": 1238, "symmetry": "B", "area_percent_of_strongest": "<1", "kinetic_energy_and_motion": "H 45%, C 32%"}, {"frequency_cm-1": 1267, "symmetry": "A", "area_percent_of_strongest": 5, "kinetic_energy_and_motion": "C 57%, N 26%, O 15%; stretches C–N"}, {"frequency_cm-1": 1268, "symmetry": "B", "area_percent_of_strongest": 1, "kinetic_energy_and_motion": "C 57%, N 25%, O 15%; stretches C–N"}, {"frequency_cm-1": 1352, "symmetry": "B", "area_percent_of_strongest": 4, "kinetic_energy_and_motion": "C 48%, N 38%; stretches C–N"}, {"frequency_cm-1": 1353, "symmetry": "A", "area_percent_of_strongest": 23, "kinetic_energy_and_motion": "C 49%, N 39%; stretches C–N"}, {"frequency_cm-1": 1399, "symmetry": "B", "area_percent_of_strongest": 18, "kinetic_energy_and_motion": "C 73%, O 20%; stretches C–O symmetrically"}, {"frequency_cm-1": 1400, "symmetry": "A", "area_percent_of_strongest": 90, "kinetic_energy_and_motion": "C 73%, O 20%; stretches C–O symmetrically"}, {"frequency_cm-1": 1409, "symmetry": "B", "area_percent_of_strongest": 8, "kinetic_energy_and_motion": "C 68%, O 26%; stretches C–O symmetrically"}, {"frequency_cm-1": 1411, "symmetry": "A", "area_percent_of_strongest": 74, "kinetic_energy_and_motion": "C 66%, O 28%; stretches C–O symmetrically"}, {"frequency_cm-1": 1463, "symmetry": "B", "area_percent_of_strongest": 17, "kinetic_energy_and_motion": "C 36%, N 32%, H 31%"}, {"frequency_cm-1": 1463, "symmetry": "A", "area_percent_of_strongest": 88, "kinetic_energy_and_motion": "C 36%, N 32%, H 31%"}, {"frequency_cm-1": 1523, "symmetry": "A", "area_percent_of_strongest": 54, "kinetic_energy_and_motion": "C 61%, N 18%, H 16%; stretches C–N"}, {"frequency_cm-1": 1524, "symmetry": "B", "area_percent_of_strongest": 4, "kinetic_energy_and_motion": "C 63%, N 19%, H 16%; stretches C–N"}, {"frequency_cm-1": 1564, "symmetry": "A", "area_percent_of_strongest": 43, "kinetic_energy_and_motion": "C 77%, O 20%; stretches C–O antisymmetrically"}, {"frequency_cm-1": 1576, "symmetry": "B", "area_percent_of_strongest": 5, "kinetic_energy_and_motion": "C 76%, O 18%; stretches C–O antisymmetrically"}, {"frequency_cm-1": 1602, "symmetry": "A", "area_percent_of_strongest": 14, "kinetic_energy_and_motion": "C 69%, O 27%; stretches C–O antisymmetrically"}, {"frequency_cm-1": 1607, "symmetry": "B", "area_percent_of_strongest": 29, "kinetic_energy_and_motion": "C 74%"}, {"frequency_cm-1": 1611, "symmetry": "A", "area_percent_of_strongest": 80, "kinetic_energy_and_motion": "C 76%"}, {"frequency_cm-1": 1639, "symmetry": "B", "area_percent_of_strongest": 3, "kinetic_energy_and_motion": "C 62%, O 25%; stretches C–O antisymmetrically"}, {"frequency_cm-1": 1665, "symmetry": "B", "area_percent_of_strongest": 1, "kinetic_energy_and_motion": "H 80%; bends H₂O groups"}, {"frequency_cm-1": 1684, "symmetry": "A", "area_percent_of_strongest": "<1", "kinetic_energy_and_motion": "H 90%; bends H₂O groups"}, {"frequency_cm-1": 3262, "symmetry": "A", "area_percent_of_strongest": 20, "kinetic_energy_and_motion": "H 91%; stretches C–H"}, {"frequency_cm-1": 3262, "symmetry": "B", "area_percent_of_strongest": 1, "kinetic_energy_and_motion": "H 91%; stretches C–H"}, {"frequency_cm-1": 3283, "symmetry": "B", "area_percent_of_strongest": 1, "kinetic_energy_and_motion": "H 92%; stretches N–H"}, {"frequency_cm-1": 3284, "symmetry": "A", "area_percent_of_strongest": 100, "kinetic_energy_and_motion": "H 92%; stretches N–H"}, {"frequency_cm-1": 3413, "symmetry": "A", "area_percent_of_strongest": 44, "kinetic_energy_and_motion": "H 94%; stretches O–H"}, {"frequency_cm-1": 3424, "symmetry": "B", "area_percent_of_strongest": 14, "kinetic_energy_and_motion": "H 94%; stretches O–H"}, {"frequency_cm-1": 3524, "symmetry": "A", "area_percent_of_strongest": 25, "kinetic_energy_and_motion": "H 94%; stretches O–H"}, {"frequency_cm-1": 3532, "symmetry": "B", "area_percent_of_strongest": 14, "kinetic_energy_and_motion": "H 94%; stretches O–H"}], "optical_modes_by_where_symmetry_allows_them": {"Raman and infrared": "50A + 49B"}, "mean_electronic_permittivity": 2.71}, "ground_state": {"method": "r²SCAN+rVV10", "program": "dft", "energy_above_hull_meV_per_atom": 123, "magnetic_order": "none"}, "notes_on_the_results": {"notes": ["The line at 1400 cm⁻¹ is 90% as strong as the strongest, so a small error could make them change places.", "In the vibration at 3284 cm⁻¹, with the largest move of an atom taken as 0.1 Å, the first-order changes of length include +0.11 Å for N–H (1.03 Å long).", "For the three strongest lines, the sites with at least 15% of the kinetic energy are: H4 (90%) in the A line at 3284 cm⁻¹; C2 (30%) and C1 (19%) in the A line at 1400 cm⁻¹; N2 (29%), H4 (28%) and C5 (22%) in the A line at 1463 cm⁻¹. An element's sites are numbered in the structure's order.", "Polar modes are given at their transverse frequencies, with only the Raman area that is scattered within about 15 cm⁻¹ of those. Their longitudinal and oblique waves scatter at other frequencies, up to 3543 cm⁻¹, and are left out of the lines, the total and the shares."]}, "run_times": {"this_property": ["r²SCAN+rVV10 finite-difference Γ-point phonons with their ground state (34 atoms, 32 k-points): 14 min on 16 vCPUs (Intel Xeon).", "r²SCAN DFPT permittivity and Born charges with their ground state (34 atoms, 32 k-points, further k-points of its own for the field's response): 17 s on 16 vCPUs (AMD EPYC).", "r²SCAN DFPT Raman tensors and χ⁽²⁾ with their ground state (34 atoms, 3×3×3 k-mesh, further k-points of its own for the field's response): 54 s on 16 vCPUs (AMD EPYC).", "Together these used 3.9 vCPU-hours."]}}